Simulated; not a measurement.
{"series": "Permittivity and gap: rutile TiO₂ with 2 Ga for Ti and 1 M for Ti in 8 formula units, in the lowest arrangement found, stress-free", "what_changes": "M", "about": "These values are gathered from the members' own records, and the series may have further members that aren't given here. A pair of members is compared in the methods that have both. The methods disagree on it if two put it in opposite orders, each by more than any stated margin, and it's otherwise too close to tell if one is within that margin. Signs are counted likewise. A percentage is null where the mean size is within the margin. Agreement between methods doesn't show that they're right.", "quantities": [{"quantity": "1000 over the mean static permittivity", "methods_and_checks": ["DFT in VASP at 0 K, in small ordered cells, from structures that the learned potential PET-MAD proposed. Each functional has its own relaxations. A ferroelectric cell's permittivity is that of one frozen domain. So a dopant or strain that makes it more polar can lower it here, and yet raise it at room temperature, by bringing the Curie point nearer. No such permittivity has a check against measurements. Of the checks against measurements that bear on such cells, r²SCAN+rVV10 passed 1 and missed 3, as the members' records say. It missed the check of changes with doping and alloying. A doped cell is one arrangement in one shape of cell, either of which can decide the sign of a change. Undoped rutile TiO₂ is much too soft here. Its permittivity in r²SCAN+rVV10 is about 270 along a and 440 along c, against a measured 90 and 167 at room temperature, and 115 and 251 at 4 K (Samara and Peercy). So it probably turns polar too readily with strain or dopants. In PBEsol even the stress-free crystal distorts, by its vibration at (½, ½, ¼), which the real one doesn't."], "members": [{"member": "Mo", "note": "As the cell repeats, its added Mo and Ga atoms form endless rows of sites under 4.7 Å apart. By formal charges, its ions' shifts give a polarisation in µC/cm² of 12.8 in r²SCAN+rVV10, 12.7 in PBEsol and 10.9 in the LDA. Its own record lists a doubt.", "r²SCAN+rVV10": 13.6, "PBEsol": 10.3, "LDA": 12.5}, {"member": "W", "note": "As the cell repeats, its added W and Ga atoms form endless rows of sites under 4.7 Å apart. By formal charges, its ions' shifts give a polarisation in µC/cm² of 6.4 in r²SCAN+rVV10, 6.4 in PBEsol and 0 in the LDA. In the LDA a direction is too flat to resolve, so the value may be as low as 0. Its own record lists a doubt.", "r²SCAN+rVV10": 7.8, "PBEsol": 8.5, "LDA": 1.0}], "agreement": {"margin": 0.4, "all methods": {"on_each_member's_sign": {"agree": 2, "disagree": 0}, "on_each_pair's_order": {"agree": 1, "disagree": 0}}, "PBEsol against r²SCAN+rVV10": {"on_each_member's_sign": {"agree": 2, "disagree": 0}, "on_each_pair's_order": {"agree": 1, "disagree": 0}, "mean_difference": -1.3, "mean_absolute_difference_as_percent_of_the_mean_size": 18.7, "mean_absolute_difference_in_changes_between_members_as_percent_of_their_mean_size": 69.0}, "LDA against r²SCAN+rVV10": {"on_each_member's_sign": {"agree": 2, "disagree": 0}, "on_each_pair's_order": {"agree": 1, "disagree": 0}, "mean_difference": -3.95, "mean_absolute_difference_as_percent_of_the_mean_size": 36.9, "mean_absolute_difference_in_changes_between_members_as_percent_of_their_mean_size": 98.3}}}, {"quantity": "the permittivity between fields of ±1 MV/cm along the most polarisable axis", "methods_and_checks": ["DFT in VASP at 0 K, in small ordered cells, from structures that the learned potential PET-MAD proposed. Each functional has its own relaxations. Of the checks against measurements that bear on such cells, r²SCAN+rVV10 passed none and missed 1, as the members' records say. A doped cell is one arrangement in one shape of cell, either of which can decide the sign of a change."], "members": [{"member": "Mo", "note": "As the cell repeats, its added Mo and Ga atoms form endless rows of sites under 4.7 Å apart. Its own record lists a doubt.", "r²SCAN+rVV10": 75.5, "PBEsol": 89.8, "LDA": 79.3}, {"member": "W", "note": "As the cell repeats, its added W and Ga atoms form endless rows of sites under 4.7 Å apart. The field switches it in r²SCAN+rVV10. Its own record lists a doubt.", "r²SCAN+rVV10": 197.0, "PBEsol": 152.0, "LDA": 170.0}], "agreement": {"margin": 4.6, "all methods": {"on_each_member's_sign": {"agree": 2, "disagree": 0}, "on_each_pair's_order": {"agree": 1, "disagree": 0}}, "PBEsol against r²SCAN+rVV10": {"on_each_member's_sign": {"agree": 2, "disagree": 0}, "on_each_pair's_order": {"agree": 1, "disagree": 0}, "mean_difference": -15.4, "mean_absolute_difference_as_percent_of_the_mean_size": 21.8, "mean_absolute_difference_in_changes_between_members_as_percent_of_their_mean_size": 48.8}, "LDA against r²SCAN+rVV10": {"on_each_member's_sign": {"agree": 2, "disagree": 0}, "on_each_pair's_order": {"agree": 1, "disagree": 0}, "mean_difference": -11.6, "mean_absolute_difference_as_percent_of_the_mean_size": 11.3, "mean_absolute_difference_in_changes_between_members_as_percent_of_their_mean_size": 25.3}}}, {"quantity": "the gap, in eV", "methods_and_checks": ["DFT in VASP at 0 K, in small ordered cells, from structures that the learned potential PET-MAD proposed. Each functional has its own relaxations, but for the hybrids and any G₀W₀, which are on the r²SCAN+rVV10 structures. Of the checks against measurements that bear on such cells, HSE06 passed 1 and missed none, as the members' records say. A doped cell is one arrangement in one shape of cell, either of which can decide the sign of a change."], "members": [{"member": "Mo", "note": "As the cell repeats, its added Mo and Ga atoms form endless rows of sites under 4.7 Å apart. Its own record lists a doubt.", "r²SCAN+rVV10": 2.01, "PBEsol": 1.72, "LDA": 1.59, "HSE06": 3.06, "dielectric-dependent hybrid": 2.97}, {"member": "W", "note": "As the cell repeats, its added W and Ga atoms form endless rows of sites under 4.7 Å apart. Its own record lists a doubt.", "r²SCAN+rVV10": 2.32, "PBEsol": 1.94, "LDA": 1.85, "HSE06": 3.41, "dielectric-dependent hybrid": 3.3}], "agreement": {"margin": 0.02, "all methods": {"on_each_member's_sign": {"agree": 2, "disagree": 0}, "on_each_pair's_order": {"agree": 1, "disagree": 0}}, "PBEsol against r²SCAN+rVV10": {"on_each_member's_sign": {"agree": 2, "disagree": 0}, "on_each_pair's_order": {"agree": 1, "disagree": 0}, "mean_difference": -0.335, "mean_absolute_difference_as_percent_of_the_mean_size": 15.5, "mean_absolute_difference_in_changes_between_members_as_percent_of_their_mean_size": 29.0}, "LDA against r²SCAN+rVV10": {"on_each_member's_sign": {"agree": 2, "disagree": 0}, "on_each_pair's_order": {"agree": 1, "disagree": 0}, "mean_difference": -0.445, "mean_absolute_difference_as_percent_of_the_mean_size": 20.6, "mean_absolute_difference_in_changes_between_members_as_percent_of_their_mean_size": 16.1}, "HSE06 against r²SCAN+rVV10": {"on_each_member's_sign": {"agree": 2, "disagree": 0}, "on_each_pair's_order": {"agree": 1, "disagree": 0}, "mean_difference": 1.07, "mean_absolute_difference_as_percent_of_the_mean_size": 49.4, "mean_absolute_difference_in_changes_between_members_as_percent_of_their_mean_size": 12.9}, "dielectric-dependent hybrid against r²SCAN+rVV10": {"on_each_member's_sign": {"agree": 2, "disagree": 0}, "on_each_pair's_order": {"agree": 1, "disagree": 0}, "mean_difference": 0.97, "mean_absolute_difference_as_percent_of_the_mean_size": 44.8, "mean_absolute_difference_in_changes_between_members_as_percent_of_their_mean_size": 6.5}}}]}